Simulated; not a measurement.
{"formula": "C14H11FN2O3", "space_group": "Cc", "property": "spin–orbit splittings at the band edges", "method": {"name": "r²SCAN with spin–orbit coupling", "program": "dft", "known_error": "In our tests on 11 semiconductors with no atom heavier than tellurium, r²SCAN's split-off energies were typically 5% under the measured ones (in Carrier and Wei, arXiv:cond-mat/0403409), while its gaps are usually too narrow, and its spin splittings have had only one test against measurement (Sakano et al., arXiv:1205.3005)."}, "notes": ["The bands, and so the gap, were made self-consistent with spin–orbit coupling, with no atom moved.", "Coordinates of k are in the reciprocal axes of the conventional cell."], "caution": "The crystal's structure or ground state is in some doubt; see the notes after the results.", "structure": {"cell": {"a": 10.335, "b": 13.464, "c": 8.184, "beta": 90.11}, "sites": [["C", "4a", 0, 0.0002, 0], ["C", "4a", 0.015, 0.1955, 0.888], ["C", "4a", 0.0187, 0.2963, 0.8396], ["C", "4a", 0.0648, 0.1664, 0.0369], ["C", "4a", 0.0694, 0.3674, 0.9438], ["C", "4a", 0.1185, 0.2389, 0.1433], ["C", "4a", 0.1194, 0.3396, 0.0959], ["C", "4a", 0.1706, 0.4134, 0.2056], ["C", "4a", 0.2736, 0.1268, 0.6505], ["C", "4a", 0.291, 0.2277, 0.6766], ["C", "4a", 0.3109, 0.0587, 0.7707], ["C", "4a", 0.3452, 0.2592, 0.8221], ["C", "4a", 0.3663, 0.0916, 0.9147], ["C", "4a", 0.3844, 0.1933, 0.9447], ["H", "4a", 0.0035, 0.0685, 0.5697], ["H", "4a", 0.0475, -0.0114, 0.8823], ["H", "4a", 0.0718, 0.4447, 0.9068], ["H", "4a", 0.1692, 0.4909, 0.1615], ["H", "4a", 0.1955, 0.2718, 0.341], ["H", "4a", 0.2309, 0.1016, 0.537], ["H", "4a", 0.2626, 0.2834, 0.5881], ["H", "4a", 0.2959, 0.0201, 0.2514], ["H", "4a", 0.3953, 0.0399, 1.009], ["H", "4a", 0.3996, 0.4773, 0.4804], ["H", "4a", 0.4724, 0.3579, 0.3055], ["O", "4a", 0.067, 0.0731, 0.095], ["O", "4a", 0.1652, 0.2097, 0.2865], ["O", "4a", 0.2137, 0.3941, 0.3433], ["N", "4a", 0.4333, 0.2333, 0.0907], ["N", "4a", 0.4749, 0.1683, 0.1891], ["F", "4a", 0.3598, 0.3573, 0.8447]], "relaxed_in": "r²SCAN+rVV10", "starting_structure": "a measured one from the Crystallography Open Database"}, "values": {"r²SCAN_gap_without_the_coupling_eV": 1.9, "r²SCAN_gap_with_the_coupling_eV": 1.9, "valence_top_at": "near k = (0.5, 0, −0.5)", "conduction_bottom_at": "near k = (0.54, 0, −0.48)", "valence_spin_splitting_meV": 0, "conduction_spin_splitting_meV": 0}, "ground_state": {"method": "r²SCAN+rVV10", "program": "dft", "energy_above_hull_meV_per_atom": 335, "magnetic_order": "none"}, "notes_on_the_results": {"notes": ["Without the coupling, neither edge is a threefold level that lies clear of the other bands, so no split-off energy is given.", "Spins at the valence edge: the band's two branches lie within 1 meV of each other. The edge is a valley away from the k-points at which time reversal makes them meet, so it has no linear coefficient.", "Spins at the conduction edge: the band's two branches lie within 1 meV of each other. The edge is a valley away from the k-points at which time reversal makes them meet, so it has no linear coefficient.", "The remaining notes are on the crystal's structure and ground state.", "Its volume ends 8% smaller than in the measured structure from which it began. The calculation leaves out thermal and zero-point expansion.", "In our tests on crystals of molecules, so narrow a gap in r²SCAN+rVV10 was typically 25 to 40% narrower than HSE06's, which may itself be too narrow."]}, "run_times": {"this_property": ["r²SCAN single point, 2 runs (62 atoms): 5 s (24 k-points) and 47 s (72 k-points) on 16 vCPUs.", "r²SCAN single point with band energies, 2 runs (62 atoms, 24 k-points): 51 s (bands at 61 k-points) and 61 s (bands at 34 k-points) on 16 vCPUs (Intel Xeon).", "r²SCAN+SOC single point with band energies (62 atoms, 24 k-points, with a search for the band edges over many further k-points): 2.2 min on 16 vCPUs (Intel Xeon).", "Together these used 80 vCPU-minutes."]}}